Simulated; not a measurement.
{"formula": "Na2LiAs", "space_group": "P6_3/mmc", "property": "orbital make-up of the electronic states", "method": {"name": "r²SCAN, with Löwdin's projections of the states", "program": "our DFT code", "known_error": "In our tests on 61 crystals, our DFT code and VASP agreed within 0.05 eV on a centre and 1 point on a share nine times in ten, but another choice of orbitals often changes a share by 10 to 60% of itself, and typically moves a centre by 0.1 eV, or by 0.3 for an early metal's d and 0.7 for a metal's p."}, "notes": ["Our DFT code projects the states on free atoms' orbitals, made orthogonal by Löwdin's method, and our own script averages over energy, so counts and shares are approximate.", "A shell's centre is the mean energy of the middle 80% of its filled states, over all its element's atoms, and its marks are the means around their 10% and 90% points. Its count includes its share of the bonds, so a formally empty shell has one too.", "Energies are from the valence-band top, and states are counted down to −17 eV. A shell may have gaps between its marks, so its centre is a mean and needn't be a level. Weight in a distant band can pull a mark far out, and the centre too.", "The shares of the highest filled and the lowest empty state are means over any states that are degenerate with them. Those within 0.3 eV can differ, since a flatter band nearby can outweigh that state."], "caution": "Some of these results are doubtful; see the notes after them.", "structure": {"cell": {"a": 4.668, "c": 9.108}, "sites": [["Na", "4f", "1/3", "2/3", 0.5859], ["Li", "2b", 0, 0, 0.25], ["As", "2c", "1/3", "2/3", 0.25]], "relaxed_in": "r²SCAN", "starting_structure": "a calculated one, made by putting other elements into a structure from the Materials Project or the Crystallography Open Database and relaxing it with the learned potential PET-OMat"}, "values": {"filled_shells": {"As 4s": {"electrons_per_atom": 1.7, "centre_eV": -9.22, "lower_mark_eV": -9.4, "upper_mark_eV": -8.5}, "As 4p": {"electrons_per_atom": 4.8, "centre_eV": -1.1, "lower_mark_eV": -2.1, "upper_mark_eV": -0.4}}, "shares_within_0.3_eV_of_the_valence_band_top_percent": {"As 4p": 95, "the rest": 4}, "shares_within_0.3_eV_of_the_conduction_band_bottom_percent": {"As 4s": 30, "As 4p": 10, "the rest": 60}, "shares_of_the_highest_filled_state_percent": {"As 4p": 97, "the rest": 3}, "shares_of_the_lowest_empty_state_percent": {"As 4s": 34, "the rest": 66}}, "ground_state": {"method": "r²SCAN", "program": "our DFT code", "energy_above_hull_meV_per_atom": 0, "magnetic_order": "none"}, "notes_on_the_results": {"notes": ["The rest of the states lies in shells that aren't named, such as most elements' outer s, or in no orbital, as between the atoms. At the conduction-band bottom it is so large that the named shells are a poor description. Most metals' empty p shells aren't projected on, so their neighbours' counts and shares take in part of that weight.", "The remaining notes are on the crystal's structure and ground state.", "At its size, the gap in r²SCAN is typically 20 to 40% too narrow, by our tests, and can be under half the real one."]}, "run_times": {"this_property": ["Our DFT code, r²SCAN single point with density of states (8 atoms, 108 k-points, 1,176-point k-mesh for the density of states): 6 s on 16 vCPUs (AMD EPYC)."]}}